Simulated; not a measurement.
{"formula": "SrB6", "space_group": "Pm-3m", "property": "the band gap in LAK, TASK, mTASK or HLE17, semilocal stand-ins for a hybrid", "method": {"name": "a meta-GGA made for gaps, starting from the crystal as relaxed in r²SCAN", "program": "VASP 6.6.1", "settings": {"functional": "HLE17"}, "run_in": "HLE17", "in_general": "Each meta-GGA is self-consistent on the ground state's structure and magnetic order, without spin–orbit coupling. Against measured gaps, our mean signed errors for s–p semiconductors and for insulators over 4.5 eV were: TASK +0.1 and −0.5 eV, mTASK +0.4 and +0.5, LAK −0.2 and −2.4, HLE17 −0.3 and −1.7, and r²SCAN −0.6 and −2.5. All were low for oxides with empty d shells, and TASK averaged −0.7 in oxides and fluorides. VASP gives the levels, and our own scripts find the band edges. Any check in GPAW calls Libxc through a wrapper of our own for LAK and HLE17, and makes some of its PAW files afresh.", "caveats": ["HLE17's authors scaled its exchange and correlation empirically, partly to match semiconductors' measured band gaps, and this crystal may have been among those used."]}, "values": {"band_gap_in_HLE17_in_eV": 0.36, "excess_of_the_least_direct_gap_over_the_band_gap_in_HLE17_in_eV": 0}, "structure": {"cell": {"a": 4.189}, "sites": [["Sr", "1a", 0, 0, 0], ["B", "6f", 0.2035, 0.5, 0.5]], "relaxed_in": "r²SCAN", "starting_structure": "a measured one from the Crystallography Open Database"}, "notes_on_the_results": {"notes": ["Band gap in HLE17, by VASP, on the structure that r²SCAN gave: 0.36 eV, direct, at X.", "Band gap in r²SCAN itself, by our DFT code in the ground state: none, or under 0.05 eV, as the valence and conduction bands touch or nearly do. Both edges are at X. The bands cross or nearly do, for instance at X."]}, "run_times": {"this_calculation": ["VASP, HLE17 ground state and band-edge search (7 atoms, 256 k-points): 73 s on 16 vCPUs (AMD EPYC)."]}}